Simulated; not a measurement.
{"material": "amorphous NbSmO₄ on Ge", "family": "amorphous insulators on silicon, germanium and other cubic channels", "design": {"channel": "Ge", "host": "Sm", "guest": "Nb", "share": 0.5, "nitrogen": 0}, "what": "band alignment of amorphous NbSmO₄ and Ge(001), as the mean of 10 stacks", "method": "A stack is periodic, with two abrupt interfaces on Ge(001), and has no native oxide, interlayer or hydrogen. No fixed charge is added. The insulator has just enough extra anions to take the electrons of the faces' cut bonds. The insulator was melted and quenched between the faces by the learned potential PET-MAD, with every mass set to 25 u, under restraints that keep the channel whole, its back bonds free of anions, the anions apart and the film unpolarised. Then r²SCAN relaxed it for up to about eight steps at one k-point, with the channel's inner planes held, and lined up the two sides by the potentials at their atoms. The insulator's edges are medians over 6 cells of the glass alone, which PET-MAD quenched and r²SCAN relaxed. They are from PBE0 with 1/ε∞ of exact exchange, in one snapshot of PET-MAD's zero-point and 300 K vibrations. The channel's edges are HSE06's at r²SCAN's lattice, with the valence edge raised as spin–orbit coupling raises r²SCAN's. The code is our DFT code, but for the channel's lattice and spin–orbit shift and the glass's ε∞, which are VASP's. VASP is version 6.6.1, in our patched build r9 for the channel, and our patched build r10 for the permittivity. Stacks and cells of the glass are tested by their structures, with limits of our own, and those that fail are left out of the means. A stack fails if no chain of bonds leads through its insulator, if it holds a molecule of N₂, or if it partly crystallised. A cell of the glass fails for either of the last two reasons, and also counts as partly crystallised if neighbouring cations' bond-order vectors q₆ overlap by over 0.5 on average. One with a bond between two anions is also run in r²SCAN on 2×2×2 k-points, and fails unless it has a gap of at least 0.5 eV there. Any that fail several tests are counted under only one. The method's own check against measurements was made without these tests. In 4 of the 6 cells of the glass that count, the conduction edge passes over a different number of empty levels in the snapshot than at rest, so its shift with the vibrations is partly a change of level. PET-MAD gives forces in two ways, as the gradient of its energy and by a quicker direct prediction, which needn't agree with it. The glass alone was quenched with the gradient. The stacks, and the glasses in the method's own check against measurements, were quenched with the direct forces. On average, the middles of the stacks' films are 81% as dense as the glass. In 3 of the 10 stacks that count, the potential bends inside the channel as if that had lost electrons to the film. The optical permittivity is from r²SCAN in VASP.", "check_against_measurements": {"summary": "This method failed its check, against internal photoemission from one group on 12 channels and photoemission from seven groups on silicon. Between channels, a change in the insulator's conduction edge over the channel's valence edge was 0.68 eV off (root mean square), where 0.5 was allowed and predicting no change gives 0.70. A change of insulator was 0.69 eV off for electrons, against 0.64, and 0.87 for holes, against 0.92. Without silica, both were about twice as far off as predicting no change. Against internal photoemission, the conduction edges of insulators other than silica lay 0.5 eV too low on silicon, on average, and 0.5 eV too high on germanium. Barriers for holes were 0.7 eV too high on average, and Al₂O₃'s and HfO₂'s on silicon 0.9 to 2.3 eV too high. Nine of the alloy channels weren't compared, SiGe among them. The channel's gap, which the barrier for electrons subtracts, is unchecked, as are the density, the permittivity and the bonds.", "properties": {}}, "known_limit": "Where our DFT code holds a lanthanide's 4f shell in the core, it uses pslibrary's PAW files with an added f projector. That projector was set by agreement with VASP, so a repeat in VASP isn't wholly independent.", "caveats": ["The potential feels no long-range field, and it sets where the ions near the interface end up, and so the interface's dipole. Melting eight pairs again in r²SCAN moved their mean barriers by up to 0.7 eV, and the standard errors leave that out.", "A stack has a gap if r²SCAN gives it over 0.3 eV at its one k-point. The others are averaged in, and the mean is unsound if they are the majority.", "The learned potential treated Sm as Y. DFT has Sm with its 4f shell in the core, so the edges leave out any 4f levels.", "By our own rule, a cell is partly crystallised if its cations' strongest Bragg peak is over half a perfect crystal's. Glassy ones have 0.15 to 0.4 of it, and some lie between.", "The hybrid's gaps of these glasses can miss those of real films by about 2 eV either way. Silica's is 9.9 eV against a measured 8.9 (Afanas'ev and Stesmans, 2000)."], "percent_of_stacks_with_a_gap": 100.0, "channel_gap_ev": 0.618, "values": {"electron_barrier_ev": 1.748, "hole_barrier_ev": 2.811, "insulator_gap_ev": 5.177, "density_g_cm3": 5.802, "optical_permittivity": 4.195}, "standard_errors_of_sampling": {"electron_barrier_ev": 0.145, "hole_barrier_ev": 0.121, "insulator_gap_ev": 0.2, "density_g_cm3": 0.117, "optical_permittivity": 0.106}, "standard_deviation_between_stacks_ev": 0.261, "with_the_glass_edges_from": {"r2scan": {"electron_barrier_ev": 1.252, "hole_barrier_ev": 1.933}, "hse06": {"electron_barrier_ev": 1.629, "hole_barrier_ev": 2.606}, "dielectric_dependent_pbe0_at_rest": {"electron_barrier_ev": 1.976, "hole_barrier_ev": 2.931}}, "tests_of_the_structures": {"stacks": {"calculated": 10, "passed": 10}, "cells_of_the_glass": {"calculated": 6, "passed": 6}}, "definitions": "The barrier for holes is the channel's valence edge less the insulator's, and that for electrons is the insulator's conduction edge less the channel's. By our own rule, the glass's valence edge passes over one filled level for every 20 anions, which in oxides usually puts it 0.2 to 0.7 eV under the highest, and with nitrogen can put it further. Its conduction edge passes over up to as many empty levels that are spread over fewer than ten atoms.", "run_times": ["r²SCAN and HSE06 on the channel's crystal in our DFT code (8 atoms): 44 s on 16 vCPUs (Intel Xeon).", "melt and quench of the insulator on the channel with PET-MAD, 10 runs (224 atoms): 546 to 1,576 s each on 16 vCPUs (AMD EPYC, Intel Xeon).", "r²SCAN relaxation of the stack in our DFT code, 10 runs (224 atoms): 318 to 678 s each on 16 vCPUs (AMD EPYC, Intel Xeon).", "melt, quench and vibrations of the glass with PET-MAD, on its energy's gradient, 6 runs (96 atoms): 2,346 to 3,596 s each on 4 vCPUs (AMD EPYC).", "r²SCAN relaxation of the glass in our DFT code, 6 runs (96 atoms): 144 to 917 s each on 16 vCPUs (AMD EPYC, Intel Xeon).", "levels of the glass in our DFT code, once with HSE06 and twice with dielectric-dependent PBE0, 6 runs (96 atoms): 215 to 375 s each on 16 vCPUs (AMD EPYC)."]}